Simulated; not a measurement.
{"formula": "CaMgSi2O6", "space_group": "C2/c", "property": "point defect", "of": {"defect": "Ca on Mg's site"}, "method": {"name": "DD-RSH-CAM supercell at one k-point, with the atoms held where r²SCAN left them after a search in PBEsol, and corrected for its size", "program": "VASP 6.6.1, with our DFT code for the band gap and the permittivities, and pydefect 0.10.1 for the correction", "known_error": "This sort of defect wasn't checked systematically, but donors' levels deeper than 0.1 eV were 0.4 eV from measured ones on average, and anion vacancies' 0.2 eV."}, "notes": ["Charges from +2 to −2 were calculated, in a supercell of 80 atoms whose images lie 9.8 Å apart. There, at one mean-value k-point, away from Γ, VASP relaxed 17 defect structures with PBEsol, and then, with r²SCAN, the best at each charge that the defect held. A relaxation stops, often at its first step in the second functional, once it is predicted to gain under 4 meV more in the first or 8 meV in the second, and that gain is counted. One that runs out of steps may have up to 50 meV left. The size correction (after Kumagai and Oba) uses a static permittivity of 7.3 to 9.5 by axis.", "An electron that might trap itself beside it wasn't sought. This Ca has no valence electron left to give once the defect's charge is 0, so at +2 the further holes are on the host's atoms. Only the nearest neighbours are listed, so longer bonds may be left out.", "In our tests on nine oxides of Zn, Cd or main-group metals, DD-RSH-CAM's gap was always wider than the measured one, by 0.7 eV on average. So this gap may be too wide, and levels may lie nearer one edge or both than is given.", "The remaining notes are on the crystal's structure and ground state.", "The gap in r²SCAN is typically 20 to 30% too narrow, by our tests."], "caution": "Some of these results are doubtful; see the notes after them.", "structure": {"cell": {"a": 9.759, "b": 8.907, "c": 5.26, "beta": 105.98}, "sites": [["Ca", "4e", 0, 0.1993, 0.25], ["Mg", "4e", 0, 0.5913, 0.25], ["Si", "8f", 0.2136, 0.0935, 0.7691], ["O", "8f", 0.1157, 0.4123, 0.1425], ["O", "8f", 0.1382, 0.2505, 0.6798], ["O", "8f", 0.1494, 0.0174, 0.0028]], "relaxed_in": "r²SCAN", "starting_structure": "a measured one from the Crystallography Open Database"}, "values": {"host_band_gap_eV": 9.24, "stable_charges": null, "transition_levels": [{"charges": "+2/+1", "above_valence_band_eV": null, "below_conduction_band_eV": null}, {"charges": "+1/0", "above_valence_band_eV": null, "below_conduction_band_eV": null}]}, "ground_state": {"method": "r²SCAN", "program": "our DFT code", "energy_above_hull_meV_per_atom": 0, "magnetic_order": "none"}, "notes_on_the_results": {"notes": ["VASP then ran DD-RSH-CAM on three of the defect's structures and on the perfect cell, with the atoms held. Those are the states that were stable in r²SCAN or might become so, and the hybrid hasn't tested any other charge. The valence-band top is the perfect cell's highest level, moved by r²SCAN's step from its k-point to the true top, and the gap of 9.2 eV is DD-RSH-CAM's by our DFT code. DD-RSH-CAM's share of exact exchange falls from 100% at short range to 35% at long range, which is the inverse of the crystal's electronic permittivity, and is half way between at 0.3 Å.", "The study in r²SCAN has these doubts. A hole traps itself beside it by 0.96 eV, and in the perfect crystal by 0.91 eV, so the defect hardly binds it, and the energy and levels at a charge of +1 aren't counted. The hybrid ran only on its structures, so a level beside a charge of +1 isn't settled here either.", "As the Fermi level rises through the gap, the defect's charge seems to go from +2 to +1, then 0. (+2/+1) isn't settled, and came out 1.06 eV above the valence-band top and 8.18 eV below the conduction-band bottom. (+1/0) isn't settled, and came out 1.76 eV above the valence-band top and 7.48 eV below the conduction-band bottom. No negative state was found to be stable in the gap.", "Counting from the valence-band top, the study from r²SCAN's energies, in HSE06's gap of 7.0 eV, has (+1/0) at 0.96 eV. That puts (+1/0) 6.04 eV below HSE06's conduction-band bottom. That study's energy at a charge of +1 isn't plain r²SCAN's, whose self-interaction tends to spread a carrier. The trapped hole's energy is taken from its orbital, as calculated in the same structure without that carrier. Not all of that study's levels are settled.", "At a charge of 0, it has 6 O at 2.22 to 2.28 Å, where Mg had 6 O at 2.05 to 2.12 Å. At a charge of +1, with one unpaired electron and 75% of the atoms' spin on one O, it has 6 O at 2.20 to 2.41 Å, where Mg had 6 O at 2.05 to 2.12 Å. At a charge of +2, it has 6 O at 2.17 to 2.35 Å, where Mg had 6 O at 2.05 to 2.12 Å, and lies 0.3 Å off the site, and one O atom has moved 1.0 Å off its site, and two O have formed a bond of 1.51 Å.", "At a charge of +2, DD-RSH-CAM leaves a force of 1.6 eV/Å, net of any in the perfect cell, on an atom, so that state might gain up to some tenths of an eV by relaxing. With self-interaction taken out, the study in r²SCAN traps a hole 0.96 eV from the valence-band top, at a charge of +1. Methods can differ by half an eV or more on such a carrier, even on one structure.", "The remaining notes are on the crystal's structure and ground state.", "Learned potentials relaxed some other structures of this formula and put them higher, and DFT didn't calculate them, so one may still be lower."]}, "run_times": {"this_property": ["Our DFT code, r²SCAN DFPT permittivity and Born charges with their ground state (20 atoms, 45 k-points, further k-points of its own for the field's response): 10 s on 16 vCPUs (AMD EPYC).", "Our DFT code, RPA@r²SCAN dielectric matrix at one q-point with its ground state (20 atoms, 2 k-points, 917 empty bands, 150 eV screening cutoff): 17 s on 16 vCPUs (AMD EPYC).", "Our DFT code, DD-RSH-CAM single point (20 atoms, 30 k-points): 45 s on 16 vCPUs (AMD EPYC).", "Our DFT code, r²SCAN single point (20 atoms, 45 k-points): 6 s on 4 vCPUs (AMD EPYC).", "Our DFT code, HSE06 single point (20 atoms, 30 k-points): 35 s on 16 vCPUs (AMD EPYC).", "Our DFT code, r²SCAN single point with band energies (20 atoms, 90 k-points, bands at 4 k-points): 21 s on 4 vCPUs (AMD EPYC).", "Our DFT code, r²SCAN DFPT Γ-point phonons, permittivity and Born charges with their ground state (20 atoms, 45 k-points, further k-points of its own for the field's response): 82 s on 16 vCPUs (Intel Xeon).", "pydefect, finite-size charge corrections, 22 runs: 2 to 4 s each on 4 vCPUs (AMD EPYC), summing to 65 s.", "Its runs, timed or not, include those on the perfect crystal, and the semilocal search for the defect's structures."]}}